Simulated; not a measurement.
{"series": "Mg adatoms on faces of Au", "what_changes": "the face", "about": "These values are gathered from the members' own records, and the series may have further members that aren't given here. A pair of members is compared in the methods that have both. The methods disagree on it if two put it in opposite orders, each by more than any stated margin, and it's otherwise too close to tell if one is within that margin. Signs are counted likewise. A percentage is null where the mean size is within the margin. Agreement between methods doesn't show that they're right.", "quantities": [{"quantity": "barrier for hopping, in the easiest direction, in eV", "methods_and_checks": ["Plane-wave PAW in the DFT code. Sites and paths were searched on a learned potential that was corrected to each member's first method, and were converged in every semilocal one, while any hybrid's values are single points. A barrier for hopping is the highest saddle on the lowest route that was found from the adatom's lowest site to a copy of it, less that site's energy. On flat faces, mostly of metals, r²SCAN+rVV10's barriers have a median error of 26% against 87 measurements, which misses our mark of 20%."], "members": [{"member": "Au(100)", "r²SCAN+rVV10": 0.689, "PBEsol": 0.677, "RPBE": 0.636}, {"member": "Au(111)", "r²SCAN+rVV10": 0.053, "PBEsol": 0.057, "RPBE": 0.036}], "agreement": {"margin": 0.02, "all methods": {"on_each_member's_sign": {"agree": 2, "disagree": 0}, "on_each_pair's_order": {"agree": 1, "disagree": 0}}, "PBEsol against r²SCAN+rVV10": {"on_each_member's_sign": {"agree": 2, "disagree": 0}, "on_each_pair's_order": {"agree": 1, "disagree": 0}, "mean_difference": -0.004, "mean_absolute_difference_as_percent_of_the_mean_size": 2.2, "mean_absolute_difference_in_changes_between_members_as_percent_of_their_mean_size": 2.5}, "RPBE against r²SCAN+rVV10": {"on_each_member's_sign": {"agree": 2, "disagree": 0}, "on_each_pair's_order": {"agree": 1, "disagree": 0}, "mean_difference": -0.035, "mean_absolute_difference_as_percent_of_the_mean_size": 9.4, "mean_absolute_difference_in_changes_between_members_as_percent_of_their_mean_size": 5.7}}}, {"quantity": "barrier for exchange with a surface atom, in eV", "methods_and_checks": ["Plane-wave PAW in the DFT code. Sites and paths were searched on a learned potential that was corrected to each member's first method, and were converged in every semilocal one, while any hybrid's values are single points. In an exchange the adatom takes a surface atom's place, and that atom becomes the adatom. On flat faces, mostly of metals, r²SCAN+rVV10's barriers have a median error of 26% against 87 measurements, which misses our mark of 20%."], "members": [{"member": "Au(100)", "r²SCAN+rVV10": 0.296, "PBEsol": 0.367, "RPBE": 0.115}, {"member": "Au(111)", "r²SCAN+rVV10": 0.633, "PBEsol": 0.787, "RPBE": 0.304}], "agreement": {"margin": 0.02, "all methods": {"on_each_member's_sign": {"agree": 2, "disagree": 0}, "on_each_pair's_order": {"agree": 1, "disagree": 0}}, "PBEsol against r²SCAN+rVV10": {"on_each_member's_sign": {"agree": 2, "disagree": 0}, "on_each_pair's_order": {"agree": 1, "disagree": 0}, "mean_difference": 0.113, "mean_absolute_difference_as_percent_of_the_mean_size": 24.2, "mean_absolute_difference_in_changes_between_members_as_percent_of_their_mean_size": 24.6}, "RPBE against r²SCAN+rVV10": {"on_each_member's_sign": {"agree": 2, "disagree": 0}, "on_each_pair's_order": {"agree": 1, "disagree": 0}, "mean_difference": -0.255, "mean_absolute_difference_as_percent_of_the_mean_size": 54.9, "mean_absolute_difference_in_changes_between_members_as_percent_of_their_mean_size": 43.9}}}, {"quantity": "adsorption energy, in eV", "methods_and_checks": ["Plane-wave PAW in the DFT code. Sites and paths were searched on a learned potential that was corrected to each member's first method, and were converged in every semilocal one, while any hybrid's values are single points. An adsorption energy is from the clean slab and the free atom, and is negative where the atom binds. Against 26 measured adsorption energies of metal atoms, nearly all on metals, r²SCAN+rVV10's median error is 26% (0.53 eV; always guessing the measured median gives 15%), and it binds too strongly in 21. That misses our mark of 10%."], "members": [{"member": "Au(100)", "r²SCAN+rVV10": -2.766, "PBEsol": -2.692, "RPBE": -2.034}, {"member": "Au(111)", "r²SCAN+rVV10": -2.214, "PBEsol": -2.194, "RPBE": -1.529}], "agreement": {"margin": 0.02, "all methods": {"on_each_member's_sign": {"agree": 2, "disagree": 0}, "on_each_pair's_order": {"agree": 1, "disagree": 0}}, "PBEsol against r²SCAN+rVV10": {"on_each_member's_sign": {"agree": 2, "disagree": 0}, "on_each_pair's_order": {"agree": 1, "disagree": 0}, "mean_difference": 0.047, "mean_absolute_difference_as_percent_of_the_mean_size": 1.9, "mean_absolute_difference_in_changes_between_members_as_percent_of_their_mean_size": 9.8}, "RPBE against r²SCAN+rVV10": {"on_each_member's_sign": {"agree": 2, "disagree": 0}, "on_each_pair's_order": {"agree": 1, "disagree": 0}, "mean_difference": 0.709, "mean_absolute_difference_as_percent_of_the_mean_size": 28.5, "mean_absolute_difference_in_changes_between_members_as_percent_of_their_mean_size": 8.5}}}]}